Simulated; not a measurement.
{"formula": "Pd3PtS4", "space_group": "P4_2/m", "property": "Seebeck coefficient against doping and temperature", "of": {"carriers": "electrons"}, "method": {"name": "Boltzmann equation at a constant relaxation time, on r²SCAN's bands with spin–orbit coupling", "program": "The DFT code and BoltzTraP2 26.3.1", "known_error": "In our tests on six undoped semimetals at 300 K, it had the wrong sign in four, and missed the measured coefficients by 9 to 177 μV/K. In later tests with the DFT code on ScAs and WSi₂, whose bands overlap by over 1 eV, it had the right signs, and missed their small coefficients by up to 7 μV/K. In our tests on 18 doped crystals with gaps under 1 eV in r²SCAN, it missed 76 measured coefficients by 24 μV/K in the median, and nine in ten by under 100."}, "notes": ["BoltzTraP2 interpolated the bands from 227 k-points that symmetry leaves distinct, and misses further points near the edges by about 1 meV.", "Each mass is that of one parabolic band with as many electrons and the same conductivity or Seebeck coefficient. Those are of the electrons alone, and count the undoped crystal's own among them.", "The values without an axis are for grains of all orientations side by side.", "While one sign of carrier conducts, the coefficient depends on how the relaxation time changes with energy, and not on its length. The second set of values has scattering in proportion to the density of states, which in doped crystals missed measurements by more, nearly always falling short, and sometimes had the wrong sign.", "Doping only moves the Fermi level in the static crystal's bands, which is crude at 10²¹ per cm³. Phonon drag and polarons are left out, and whether the crystal can be so doped or so heated isn't calculated.", "The remaining notes are on the crystal's structure and ground state.", "The ground state's two gaps alone don't show whether spin–orbit coupling has inverted the bands.", "With spin–orbit coupling a gap in r²SCAN is usually too narrow, unless the bands are inverted, so it needn't be nearer the real one than the gap without."], "caution": "Some of these results are doubtful; see the notes after them.", "values": {"net_doping_per_cm3": [1e+18, 1e+19, 1e+20, 1e+21], "seebeck_coefficient_microvolt_per_K": {"300 K": [-10, -129, -85, -43], "600 K": [-16, -38, -128, -78], "900 K": [-46, -54, -114, -104]}, "seebeck_coefficient_with_scattering_by_density_of_states_microvolt_per_K": {"300 K": [-171, -167, -57, 15], "600 K": [-128, -128, -91, 4], "900 K": [-101, -101, -91, -9]}, "seebeck_coefficient_by_axis_microvolt_per_K": {"a": {"300 K": [-224, -211, -84, -42], "600 K": [-192, -190, -149, -76], "900 K": [-194, -193, -181, -102]}, "c": {"300 K": [210, 32, -85, -46], "600 K": [163, 140, -78, -84], "900 K": [108, 100, -1, -110]}}, "conductivity_over_relaxation_time_1e18_per_ohm_m_s": {"300 K": [0.49, 0.66, 4.4, 39], "600 K": [2.6, 2.7, 4.9, 36], "900 K": [5.8, 5.9, 7.1, 34]}, "conductivity_over_relaxation_time_by_axis_1e18_per_ohm_m_s": {"a": {"300 K": [0.38, 0.65, 4.9, 39], "600 K": [2.0, 2.2, 5.2, 37], "900 K": [4.5, 4.6, 6.7, 35]}, "c": {"300 K": [0.73, 0.66, 3.4, 37], "600 K": [3.9, 3.7, 4.2, 35], "900 K": [8.6, 8.4, 8.0, 32]}}, "undoped_seebeck_coefficient_microvolt_per_K": {"300 K": 9, "600 K": -14, "900 K": -45}, "undoped_seebeck_coefficient_with_scattering_by_density_of_states_microvolt_per_K": {"300 K": -168, "600 K": -128, "900 K": -101}, "undoped_seebeck_coefficient_by_axis_microvolt_per_K": {"a": {"300 K": -222, "600 K": -192, "900 K": -194}, "c": {"300 K": 225, "600 K": 165, "900 K": 110}}, "undoped_conductivity_over_relaxation_time_1e18_per_ohm_m_s": {"300 K": 0.49, "600 K": 2.6, "900 K": 5.8}, "undoped_conductivity_over_relaxation_time_by_axis_1e18_per_ohm_m_s": {"a": {"300 K": 0.36, "600 K": 2.0, "900 K": 4.4}, "c": {"300 K": 0.76, "600 K": 3.9, "900 K": 8.6}}, "undoped_carriers_of_each_sign_per_cm3": {"300 K": 6.5e+18, "600 K": 3.8e+19, "900 K": 9.4e+19}, "fermi_level_above_the_conduction_band_bottom_eV": {"300 K": [-0.01, 0.01, 0.12, 0.41], "600 K": [0.02, 0.03, 0.1, 0.39], "900 K": [0.04, 0.05, 0.1, 0.36]}, "conductivity_mass_in_electron_masses": {"300 K": [0.64, 0.64, 0.64, 0.73], "600 K": [0.64, 0.65, 0.65, 0.77], "900 K": [0.68, 0.68, 0.69, 0.84]}, "seebeck_mass_in_electron_masses": {"300 K": [0.66, 0.66, 0.64, 1.5], "600 K": [0.69, 0.69, 0.72, 1.4], "900 K": [0.84, 0.85, 0.88, 1.3]}, "highest_power_factor_over_relaxation_time_1e10_W_per_m_K2_s": {"300 K": 7.3, "600 K": 22, "900 K": 37}, "doping_at_that_power_factor_per_cm3": {"300 K": 1e+21, "600 K": 1e+21, "900 K": 1e+21}, "seebeck_coefficient_at_that_power_factor_microvolt_per_K": {"300 K": -43, "600 K": -78, "900 K": -104}, "with_a_coefficient_of_at_least_100_microvolt_per_K": {"highest_power_factor_over_relaxation_time_1e10_W_per_m_K2_s": {"300 K": 3.3, "600 K": 17}, "doping_at_that_power_factor_per_cm3": {"300 K": 6e+19, "600 K": 4e+20}, "seebeck_coefficient_at_that_power_factor_microvolt_per_K": {"300 K": -113, "600 K": -100}}, "gap_of_these_bands_eV": 0.07}, "structure": {"cell": {"a": 6.455, "c": 6.647}, "sites": [["Pd", "2c", 0, 0.5, 0], ["Pd", "4j", 0.47, 0.2549, 0], ["Pt", "2e", 0, 0, 0.25], ["S", "8k", 0.1925, 0.3057, 0.2285]], "relaxed_in": "r²SCAN", "starting_structure": "a calculated one, made by putting other elements into a structure from the Materials Project or the Crystallography Open Database and relaxing it with the learned potential PET-OMat"}, "ground_state": {"method": "r²SCAN", "program": "dft", "energy_above_hull_meV_per_atom": 4, "magnetic_order": "none"}, "notes_on_the_results": {"notes": ["The undoped crystal's own electrons and holes change the coefficient by 10 μV/K or more up to 10¹⁹ per cm³ at 300 K, up to 10²⁰ at 600 K and up to 10²⁰ at 900 K, and the second set's often at heavier doping and lower temperature too. Those values hang on the gap, and on giving electrons and holes the same relaxation time. r²SCAN usually makes a gap too narrow. HSE06 gives these bands a gap of 0.76 eV.", "The bands have a gap of 0.07 eV, against a gap of 0.18 eV without spin–orbit coupling. A narrow gap or an overlap can change much with the method, and these results with it.", "Within 0.3 eV of their bottom, the conduction bands have minima at Γ (one valley) and at a point near k = (0.5, 0.5, 0.25) (2 valleys, 0.25 eV higher). Here k is in the reciprocal axes of the conventional cell. Valleys with a barrier of under 15 meV between them count as one.", "The undoped values hang on the gap, and the coefficient above all on the assumption that electrons and holes have the same relaxation time. At 300 K the two sets disagree even in its sign, so the bands alone don't settle it.", "The highest power factor is sought among the dopings of 10¹⁷ to 10²¹ per cm³ that give the coefficient the carriers' own sign, and leave the Fermi level within 0.5 eV of the gap. At 300, 600 and 900 K it is still rising at one of those limits. At 300 and 600 K its coefficient is under 100 μV/K in size, so the carriers' own conduction of heat would leave a poor thermoelectric.", "The remaining notes are on the crystal's structure and ground state.", "In r²SCAN, a gap as narrow as this crystal's is often half the real one, or less."]}, "run_times": {"this_property": ["r²SCAN+SOC single point with band energies, 3 runs (16 atoms, 96 k-points): from 29 s (bands at 26 k-points) to 59 s (bands at 142 k-points) on 16 vCPUs, summing to 2.0 min.", "BoltzTraP2, band interpolation and Boltzmann transport (16 atoms, 15 bands, 227 irreducible k-points): 4 s on 4 vCPUs (Intel Xeon).", "BoltzTraP2, band interpolation and search for valleys (16 atoms, 15 bands, 227 irreducible k-points): 2 s on 4 vCPUs (Intel Xeon).", "Together these used 33 vCPU-minutes."]}}